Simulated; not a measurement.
{"molecule": "GaMeEt", "what": "The cross section and rate for the ionisation of ethyl(methyl)gallium by electrons, with its polarisability, in the gas", "formula": "C3H8Ga", "ligands": {"Me": "methyl", "Et": "ethyl"}, "about": "Each species is calculated as one molecule in vacuum, in its lowest form found. Molecules are chosen to fill series, and some have never been made.", "series": ["The ions of MMeEt, in the gas", "The ions of GaEtX, in the gas", "The ions of GaMeX, in the gas", "The ions of GaMeₙEt, in the gas", "The ions of GaMe₂₋ₙEtₙ, in the gas"], "method": {"structure": "The lowest form found of the neutral, a doublet, from starts that the learned potential OrbMol-v2 proposed. It was relaxed in ωB97X-D3(BJ), in PySCF.", "cross_section": "The binary-encounter-Bethe (BEB) model of Kim and Rudd (Phys. Rev. A 50, 3954), a formula with no fitted constant, on the binding and kinetic energies of Hartree–Fock orbitals from PySCF 2.15.1. Those are in def2-TZVP. The level with the largest share (99%) of the orbital that ωB97X-D3(BJ)'s ion lacks is moved to ωB97M-V's vertical ionisation energy, as is any that lies above that, and the others keep Hartree–Fock's energies, which are often too deep. The rates depend strongly on those levels, so they're rougher than the peak. It's the total over all the ions that a collision gives, but leaves out excitation followed by autoionisation. Orbitals of like energies are listed together. Atoms beyond Ne have that basis uncontracted, and SBKJC core potentials, after Huo and Kim (Chem. Phys. Lett. 319, 576). Ionisation from those cores is left out.", "on_G₀W₀'s_levels": "The same sum, on ωB97X-D3(BJ)'s orbitals in that basis, with their binding energies from PySCF's G₀W₀ (density-fitted, by analytic continuation), and with no level moved. Each estimates a band of the photoelectron spectrum, without spin–orbit coupling, though beyond about 20 eV a real band often breaks up into satellites. Levels that DFT puts deeper than 40 eV only keep DFT's energies, and are marked so. A level's make-up is Löwdin's, in the free atoms' orbitals. Each spin has levels of its own, which only roughly stand for the ion's multiplets.", "dipole_and_polarisability": "ωB97M-V without its VV10 term, in PySCF, with all electrons in x2c-TZVPPall and diffuse functions. The polarisability is the electronic part alone, from the dipole in small static fields."}, "checks_against_measurements": ["On 13 measured peak cross sections of main-group molecules (etchants, CO2 and halides of Si, Ga, Ge and Sn), BEB on Hartree–Fock's levels is off by a mean of 1.54 Å² (20.6%), and it misses the limits that were set beforehand (20% in values, 50% in their differences, and 85% of those with the right sign). Its mean signed error is -9.8%, and its largest is 3.71 Å². Its differences between related molecules are 38% off, and 10 of the 11 that are clearly not zero have the right sign. On those 13, BEB on G₀W₀'s levels is off by 22.7%, and misses the limits too. On 7 more (alcohols, oxides of nitrogen and C2H2), which are too few to judge, the two are off by 12.5% and 20.6%, or 16.1% and 19.5% with a rough value for SiMe4.", "The rates, and the cross sections away from the peak, aren't checked.", "On 240 measured photoelectron bands up to 20 eV, of 50 small closed-shell molecules with no metal (matched in order), G₀W₀ is off by a mean of 0.24 eV (1.6%) and at most 1.0 eV, which passes the limit of 3% that was set beforehand. On 58 measured first bands of closed shells, many with heavy atoms, G₀W₀ is off by a mean of 0.15 eV (1.3%) and at most 0.5 eV, which passes the limit of 3% that was set beforehand. Radicals' aren't checked.", "On 16 measured polarisabilities (of hydrides, halides, three metallocenes and OsO4), ωB97M-V is off by a mean of 0.31 Å³ (3.6%), which passes the limit of 6% that was set beforehand, as do its trends. It had no case like this one, so this counts as unchecked."], "vertical_ionisation_energy_eV": {"ωB97M-V": 6.88, "PBE0-D3(BJ)": 6.88, "r²SCAN-D4": 6.96, "B2GP-PLYP-D3(BJ)": 6.85, "CCSD(T)": 6.88}, "Hartree–Fock_orbitals_[binding_eV,kinetic_eV,electrons]": [[7.4, 23.5, 1, "moved to the ionisation energy"], [9.6, 33.6, 1], [10.4, 34.7, 1], [12.8, 27.2, 1], [13.2, 28.0, 2], [13.5, 29.2, 1], [13.9, 31.2, 1], [14.2, 28.5, 1], [14.7, 26.0, 4], [15.5, 24.9, 1], [16.0, 24.2, 2], [16.2, 24.3, 1], [22.4, 35.2, 2], [24.9, 36.8, 2], [27.3, 38.6, 2], [31.3, 349.6, 10], [122.5, 166.8, 6], [178.5, 88.6, 2], [304.9, 435.9, 6]], "BEB_cross_section_Å²": {"8 eV": 0.222, "10 eV": 0.636, "12 eV": 1.19, "15 eV": 2.26, "20 eV": 4.99, "30 eV": 8.66, "50 eV": 11.6, "70 eV": 12.1, "100 eV": 11.7, "200 eV": 9.25, "500 eV": 5.54, "1000 eV": 3.43}, "its_peak": {"eV": 70, "Å²": 12.1}, "BEB_rate_coefficient_for_Maxwellian_electrons_m³_per_s": {"kT = 2 eV": {"value": 7.7e-16, "with_the_methods'_highest_and_lowest_ionisation_energies": [7.4e-16, 7.8e-16]}, "kT = 3 eV": {"value": 4.1e-15, "with_the_methods'_highest_and_lowest_ionisation_energies": [4e-15, 4.1e-15]}, "kT = 5 eV": {"value": 2e-14, "with_the_methods'_highest_and_lowest_ionisation_energies": [2e-14, 2e-14]}, "kT = 10 eV": {"value": 9.1e-14, "with_the_methods'_highest_and_lowest_ionisation_energies": [9.1e-14, 9.2e-14]}}, "on_G₀W₀'s_levels": {"G₀W₀_levels_[binding_eV,kinetic_eV,electrons,make-up]": [[7.0, 26.3, 1, "48% Ga 4p, 22% Ga 4s"], [9.2, 35.9, 1, "69% C 2p"], [9.8, 37.0, 1, "70% C 2p"], [12.5, 29.2, 3, "53% C 2p, 39% H 1s"], [12.7, 31.0, 1, "63% C 2p, 24% H 1s"], [13.0, 30.3, 1, "70% C 2p"], [13.4, 28.6, 1, "63% C 2p"], [13.9, 27.2, 4, "60% C 2p, 36% H 1s"], [14.6, 25.1, 2, "63% C 2p, 21% H 1s"], [15.2, 25.0, 2, "64% C 2p, 31% H 1s"], [20.0, 38.9, 2, "38% C 2s, 36% H 1s"], [21.9, 48.0, 2, "48% C 2s, 37% H 1s"], [23.9, 87.9, 2, "49% C 2s, 25% H 1s"], [25.6, 338.8, 10, "95% Ga 3d"], [104.6, 165.7, 6, "100% Ga 3p", "DFT's"], [155.5, 87.9, 2, "99% Ga 3s", "DFT's"], [279.0, 435.5, 6, "99% C 1s", "DFT's"]], "BEB_cross_section_Å²": {"8 eV": 0.173, "10 eV": 0.59, "12 eV": 1.16, "15 eV": 2.55, "20 eV": 5.57, "30 eV": 9.6, "50 eV": 12.6, "70 eV": 13.1, "100 eV": 12.7, "200 eV": 10.1, "500 eV": 6.06, "1000 eV": 3.76}, "its_peak": {"eV": 70, "Å²": 13.1}, "BEB_rate_coefficient_for_Maxwellian_electrons_m³_per_s": {"kT = 2 eV": 7.5e-16, "kT = 3 eV": 4.2e-15, "kT = 5 eV": 2.2e-14, "kT = 10 eV": 1e-13}, "agreement": "Its first level, at 7.01 eV, is 2% above ωB97M-V's vertical ionisation energy. Its peak is 9% above that on Hartree–Fock's levels, and its rate at kT = 3 eV is 4% above theirs."}, "in_ωB97M-V": {"dipole_moment_D": 0.52, "mean_polarisability_Å³": 11.9}, "atoms_in_ωB97X-D3(BJ)_Å": "Ga 0.000 0.000 0.000; C -0.517 0.882 1.714; H -0.100 1.894 1.735; H -0.177 0.342 2.598; H -1.608 0.970 1.753; C -0.137 0.198 -3.008; C -0.527 0.901 -1.709; H 0.947 0.070 -3.081; H -0.462 0.759 -3.890; H -0.581 -0.799 -3.070; H -1.614 1.040 -1.647; H -0.092 1.907 -1.659", "run_times": ["ωB97X-D3(BJ) relaxations of a neutral species, with its vibrations, and its single points in four functionals and with spin–orbit coupling, and its ions at that structure, its Hartree–Fock orbitals and its dipole in small fields, in PySCF (12 atoms): 843 s on 4 vCPUs (AMD EPYC).", "ωB97X-D3(BJ) single points of a neutral and its cation, with the neutral's Hartree–Fock orbitals and G0W0 levels, in PySCF (12 atoms): 99 s on 4 vCPUs (AMD EPYC)."]}